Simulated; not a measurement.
{"formula": "CuFeRh4Se8", "space_group": "F-43m", "property": "refractive index and optical absorption", "method": {"name": "r²SCAN by independent particles, moved to HSE06's gap, without excitons, local fields, phonons or spin–orbit coupling", "program": "dft", "known_error": "We have no test on magnets, and in our tests on 54 other crystals with direct gaps over 1.2 eV, it missed the refractive index measured below the gap by 3% on average."}, "notes": ["HSE06 can open a false gap in a magnetic chalcogenide, pnictide or intermetallic compound of V, Cr, Fe, Co or Ni that is really a metal, or make a real gap far too wide: in one of our tests three times the measured one.", "The onsets share the error of HSE06's gap. In our tests on 44 magnetic insulators of 3d metals, HSE06 missed the measured gap, mostly an edge of absorption, by 0.7 eV on average, and was usually too wide.", "The remaining notes are on the crystal's structure and ground state.", "r²SCAN's large moments can open a gap in a chalcogenide or pnictide of Fe, Co or Ni that is really a metal, as FeSe is, though a real gap may also be over twice as wide.", "r²SCAN can choose the wrong magnetic order, or give one to a crystal that really has none."], "caution": "Some of these results are doubtful; see the notes after them.", "structure": {"cell": {"a": 10.351}, "sites": [["Cu", "4a", 0, 0, 0], ["Fe", "4c", 0.25, 0.25, 0.25], ["Rh", "16e", 0.6264, 0.6264, 0.6264], ["Se", "16e", 0.3837, 0.3837, 0.3837], ["Se", "16e", 0.8646, 0.8646, 0.8646]], "relaxed_in": "r²SCAN", "starting_structure": "a calculated one from the Materials Project"}, "values": {"refractive_index_at_long_wavelengths": 4.5, "electronic_permittivity": 20.3, "refractive_index_at_589_nm": 4.0, "abbe_number": null, "onset_of_direct_absorption_at_1_per_μm_eV": 1.05, "onset_above_band_gap_eV": 0.1, "onset_of_direct_absorption_at_10_per_μm_eV": 1.08, "direct_absorption_at_589_nm_per_μm": 42, "efficiency_of_an_ideal_solar_cell_0.5_μm_thick_by_direct_absorption_percent": 27.8}, "ground_state": {"method": "r²SCAN", "program": "dft", "energy_above_hull_meV_per_atom": 0, "magnetic_order": "antiferromagnetic"}, "notes_on_the_results": {"notes": ["Every transition is moved up by 0.55 eV, which makes the least direct gap 1.05 eV, as in HSE06. The band gap in HSE06 is 0.95 eV, and without phonons nothing is absorbed between the two.", "The transition across r²SCAN's least direct gap is weak: its Kane energy 2|p|²/m is 0.14 eV, as a mean over polarisations. The first transition at that point whose mean Kane energy is 1 eV or more lies 1.54 eV higher. But absorption is strong just above that gap, so the transition across the least direct gap doesn't describe the edge.", "The polarisations' onsets lie close together: their spread, from where one reaches 1 per μm to where all do, is 0.02 eV.", "Up to 8 eV, the mean ε₂, smoothed by 0.1 eV, has a peak of 25 at 1.3 eV.", "Light of 589 nm lies above the direct gap, so the index there is the real part of a complex one, which we haven't tested and which can change fast with the wavelength. The mean index doesn't rise from 656 nm to 486, where it is 4.14 and 3.75, so it has no Abbe number.", "Sunlight (AM1.5G) offers 50.8 mA/cm² above the band gap of 0.95 eV, of which a film 500 nm thick on a mirror, with no reflection at its front, absorbs 45.6 by direct transitions. With only the radiative loss of a perfect absorber with that gap, a film's efficiency would be 27.8%. That is as uncertain as the absorption near the edge.", "The shift exceeds the gap that it corrects, so the strength of the absorption near the edge is uncertain. Where that absorption is strong, the index is uncertain too, even at long wavelengths. In a magnet one shift for all transitions is crude, and those within an ion's own shell, which colour many such crystals, are missing. Its magnetic order, with its orbitals, has less symmetry than the given structure, and so adds to any difference between polarisations. Domains, or warmth, would average that part out.", "The order of its spins splits polarisations that the given structure makes alike, so the spread of the onsets is unsure, and the birefringence may owe something to that order."]}, "run_times": {"this_property": ["HSE06 single point with band energies (28 atoms, 16 k-points, bands at 5 k-points, spin-polarised): 2.3 min on 32 vCPUs (AMD EPYC).", "PBEsol+U single point (28 atoms, 4 k-points, spin-polarised): 6.2 min on 4 vCPUs (AMD EPYC).", "PBEsol+U search for the lowest filling of the orbitals (28 atoms, 4 k-points, spin-polarised, light settings): 5.6 min on 16 vCPUs (AMD EPYC).", "PBEsol+U single point (28 atoms, 4 k-points, spin-polarised): 18 s on 4 vCPUs (AMD EPYC).", "HSE06 single point with band energies (28 atoms, 16 k-points, bands at 5 k-points, spin-polarised): 18 min on 32 vCPUs (AMD EPYC).", "r²SCAN single point with independent-particle optics (28 atoms, 108 k-points, 388 bands, k·p interpolation between the k-points, spin-polarised): 3.3 min on 16 vCPUs (AMD EPYC).", "r²SCAN single point with independent-particle optics (28 atoms, 108 k-points, 1 k-point for the optics, 89 empty bands, spin-polarised): 3.0 min on 16 vCPUs (AMD EPYC).", "Together these used 14 vCPU-hours."]}}